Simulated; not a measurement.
{"formula": "V6O13", "space_group": "C2/m", "property": "orbital make-up of the electronic states", "method": {"name": "r²SCAN+U (U = 1 eV on V), with Löwdin's projections of the states", "program": "our DFT code", "known_error": "In our tests on eleven compounds of Cr to Ni, VASP's U, which acts on other orbitals than our DFT code's, gave the d states 1 to 9 points more of the valence edge, in one made the lowest empty state another band's, and moved the d states' centre up by up to 0.4 eV and the anion's p down by up to 0.6 in the five where those were compared, while another choice of orbitals often changes a share by 10 to 60% of itself."}, "notes": ["Our DFT code projects the states on free atoms' orbitals, made orthogonal by Löwdin's method, and our own script averages over energy, so counts and shares are approximate.", "A shell's centre is the mean energy of the middle 80% of its filled states, over all its element's atoms, and its marks are the means around their 10% and 90% points. Its count includes its share of the bonds, so a formally empty shell has one too.", "What a shell has below the lowest energy that is counted, as in the 2s bands of N, O and F, is left out, so its count can be short.", "Energies are from the Fermi level, and states are counted down to −12 eV. A shell may have gaps between its marks, so its centre is a mean and needn't be a level. Weight in a distant band can pull a mark far out, and the centre too.", "The U lowers the filled states of the shell that it acts on and raises the empty ones, so these figures depend on its size.", "Densities of states are of both spins, and are converged to about 5%, except beside narrow peaks and in dips. Those at the Fermi level are averaged over about 0.1 eV, so beside a steep edge they take in its tail.", "The rest of the states lies in shells that aren't named, such as most elements' outer s, or in no orbital, as between the atoms. Most metals' empty p shells aren't projected on, so their neighbours' counts and shares take in part of that weight.", "The remaining notes are on the crystal's structure and ground state.", "r²SCAN+U can choose the wrong magnetic order, or give one to a crystal that really has none.", "A U can give moments to a compound with one d electron that really has none, as it does the metal SrVO₃, and VO₂, whose ions really pair."], "caution": "The crystal's structure or ground state is in some doubt; see the notes after the results.", "structure": {"cell": {"a": 11.917, "b": 3.662, "c": 10.145, "beta": 100.83}, "sites": [["V", "4i", 0.0868, 0, 0.6386], ["V", "4i", 0.1474, 0, 0.0019], ["V", "4i", 0.2125, 0, 0.364], ["O", "2a", 0, 0, 0], ["O", "4i", 0.0607, 0, 0.4069], ["O", "4i", 0.1135, 0, 0.8033], ["O", "4i", 0.1772, 0, 0.1987], ["O", "4i", 0.2482, 0, 0.591], ["O", "4i", 0.3196, 0, 0.9991], ["O", "4i", 0.3806, 0, 0.3852]], "relaxed_in": "r²SCAN+U (U = 1 eV on V)", "starting_structure": "a measured one from the Crystallography Open Database"}, "values": {"filled_shells": {"V 3d": {"electrons_per_atom": 2.9, "centre_eV": -4.42, "lower_mark_eV": -6.5, "upper_mark_eV": -0.5}, "O 2p": {"electrons_per_atom": 4.8, "centre_eV": -4.35, "lower_mark_eV": -6.4, "upper_mark_eV": -2.4}}, "states_at_the_fermi_level_per_eV_per_atom": 0.099, "mean_states_per_eV_per_atom_in_ranges_from_the_fermi_level": {"−1.5 to 0 eV": 0.14, "−0.3 to 0 eV": 0.24, "0 to 0.3 eV": 0.078, "0 to 1.5 eV": 0.28}, "shares_at_the_fermi_level_percent": {"V 3d": 74, "O 2p": 24, "the rest": 2}, "states_at_the_fermi_level_per_eV_per_atom_of_its_element": {"V 3d": 0.23, "O 2p": 0.035}}, "ground_state": {"method": "r²SCAN+U", "program": "our DFT code", "energy_above_hull_meV_per_atom": 0, "magnetic_order": "ferromagnetic", "kind_of_order_is_decided_in_this_method": false}, "notes_on_the_results": {"notes": ["Within 1.5 eV of the Fermi level the density of states, per eV and atom and averaged over about 0.1 eV, is highest (0.81) at the upper end of that range. Unaveraged, it is under 0.002, as in a gap or a very light band, from about −1.72 to −1.22 eV.", "The remaining notes are on the crystal's structure and ground state.", "The magnetic order is undecided, since the lowest states are too close to rank with confidence.", "The electrons with a U may settle in several states, and this is the lowest that a search found in this cell.", "The crystal comes out as a metal with its U, which suits insulators: a U favours moments, and an order of charges or orbitals that would open a gap can be missed."]}, "run_times": {"this_property": ["Our DFT code, r²SCAN+U single point with density of states (19 atoms, 400 k-points, 2,527-point k-mesh for the density of states, spin-polarised): 2.2 min on 16 vCPUs (AMD EPYC)."]}}